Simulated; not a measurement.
{"property": "hyperfine couplings of a paramagnetic defect, as ESR and ENDOR would see them", "host": "bixbyite Y₂O₃", "formula": "Y2O3", "defect": "Zr on a site of Y next to a vacancy of O", "symbol": "Zr_Y–v_O", "charge": -2, "spin_S": "1/2", "lies_on": "site 2 of Y's 2 kinds (6 O at a mean 2.28 Å in the crystal)", "method": "Every coupling is calculated by DFT, and not measured, in the plane-wave PAW program VASP 6.6.1 (a patched build), with the tensors as in Szász, Hornos, Marsman and Gali (Phys. Rev. B 88, 075202). Each is under its method's name: the screened hybrid HSE06; DD-PBE0, an unscreened hybrid with a share of 1/ε∞ = 0.267 of exact exchange (with ε∞ from r²SCAN in our DFT code); the meta-GGA r²SCAN; or the GGA PBEsol. With less exact exchange a trapped carrier tends to spread further. The cell has 160 sites, on r²SCAN's lattice from our DFT code, with the Γ point alone, a cutoff of 400 eV and the PAW files O, Y_sv and Zr_sv_GW. The starting structure and the spin came from an earlier search over sites, shapes and spins, in r²SCAN and HSE06 in our DFT code. HSE06 relaxed it at that spin, aiming at forces under 0.05 eV/Å. Each method was then made self-consistent at that one structure and spin, from HSE06's orbitals. The contact term includes VASP's perturbative term for the core's polarisation at O, which VASP finds with a GGA's potential in every method. It leaves out the frozen core's polarisation at Y and Zr. The calculation is scalar-relativistic, with no spin–orbit coupling, and so has no g shift and no orbital term. It has no vibrations either. Nuclear spins, moments and abundances are from EasySpin's table, after Stone (IAEA INDC(NDS)-0658 and 0650).", "lab_check": "Couplings of a host's own d metal, or of a guest like it, with spin in its d shell are hardly checked, and may be as poor as those of other transition metals. For transition-metal guests' own nuclei, the method missed its check against 28 measured couplings: HSE06's median error in a coupling's size was 39%, with 8 within 30%. DD-PBE0's was 39%, r²SCAN's 51% and PBEsol's 48%. Even the 16 d³ and d⁵ ions of V to Fe, which have little orbital moment, were all too small in size in HSE06, by 30 to 57%. The 5 d⁷ and d⁸ ions of Co, Ni and Cu, whose orbital term is left out, were all too large, by 15 to 216%. For nuclei other than transition-metal guests' own, the method passed its check against 73 measured couplings of 45 centres: HSE06's median error in a coupling's size was 7%, with 65 within 30%. DD-PBE0's was 7%, r²SCAN's 10% and PBEsol's 19%. HSE06's median error in 16 measured quadrupole couplings' sizes was 8%, and 58 of 71 centres had the point group of their source's model. Signs weren't checked, and many of the measured values were read from abstracts or from others' tables. Another 8 measured centres have no finished calculation.", "known_error": "In tests in HSE06 on a few centres, the largest coupling of the atom with the most spin changed by up to 7% in a cell twice as large (5 centres, in SiC, AlN, Si₃N₄ and HfO₂), by up to 3% with a higher cutoff and finer grids (9 centres), and by under 1% when relaxed further (10). In the first two of those tests, weaker couplings changed by up to 11% and 6%. All of those were at the Γ point. For five more centres in smaller cells of InGaZnO₄, In₂O₃ and ZnO, three of them at a mean-value point, the higher cutoff and finer grids changed none by over 4%. In narrower gaps the spin reaches further, and the errors are larger: for Se⁺ in Si, in PBEsol, 512 sites on a mesh changed the nearest Si's coupling by about 20%, and a weaker one by over a factor of two. Each PAW file was tested on a few small radicals or free ions, against all-electron X2C in PySCF in the same functional, with the coupling's operator by our own code. Each isotope below has VASP's error in a for the worst test with s-like spin, and for the worst with pure p or d spin, whose a comes from polarisation alone, where there was such a test. Those errors are percentages of the all-electron HSE06 value, and a positive one lies on the side away from zero. With p or d spin, much of r²SCAN's and PBEsol's difference from HSE06 in a is this error in the core's treatment, so b and the atoms' spins compare the functionals more fairly. The field gradients weren't tested in that way. Quadrupole couplings of B, Zn, Ga, Ge and In may be somewhat off. Searching 61 defects again, with three times the random moves, found a lower state at 7 of their 183 stable charges (4%).", "definitions": "Couplings are for H = S·A·I, with the state's whole spin S, and include the sign of the isotope's magnetic moment. The isotropic part a is the contact term. The axial part b is half of the dipolar principal value of largest size, so an axial tensor has a + 2b along its axis and a − b across it. At g = 2, 28.0 MHz splits a line by 1 mT. Vzz is the electric field gradient's principal value of largest size, and η is |Vxx − Vyy|/|Vzz|. In the methods other than HSE06, b and Vzz are from the principal values whose axes lie nearest to HSE06's. An atom's spin is the net spin, in electrons, of all the space that is nearer to it than to any other atom, so a vacancy's is shared among its neighbours. The parts by angular momentum are those within its PAW sphere, which misses much of a diffuse orbital and can take in some of a neighbour's. Places are in Å from the defect's middle. They and the axes are in the Cartesian frame of the primitive cell below. A small v is a vacancy.", "notes": ["Spin lies in the d shell of Y. Except in high-spin d⁵ and octahedral d³, the missing orbital term can change its couplings by up to a factor of three, or even their sign.", "A small a of Zr is rough, and wasn't used in finding the point group. The couplings were calculated with VASP's fine grid doubled. "], "structure_in_HSE06": {"in_words": "One Zr lies 0.39 Å from a 6-fold site of Y, with 5 O at 2.11 to 2.43 Å. A 4-fold site of O is empty, 2.65 Å from the Zr.", "atoms_as_element_x_y_z_spin": ["Zr 0.50 0.82 0.91 0.04", "O 1.87 -0.51 1.81 0.02", "O 1.90 1.49 -0.53 0.02", "O -0.63 1.91 2.34 0.00", "O -0.79 1.95 -0.45 0.04", "Y 0.67 -2.46 -1.99 -0.01", "Y -1.97 -2.08 0.39 0.00", "Y -2.08 0.65 -1.87 0.08", "O -0.91 -0.85 1.96 0.01", "O -0.60 -3.68 -0.47 0.00", "O -3.35 -0.56 -0.44 0.04", "O 1.84 -0.87 -3.03 0.00"]}, "spin_on_all_atoms_by_element": {"HSE06": {"O": 0.39, "Y": 0.57, "Zr": 0.04}, "DD-PBE0": {"O": 0.39, "Y": 0.57, "Zr": 0.04}, "r²SCAN": {"O": 0.4, "Y": 0.55, "Zr": 0.05}, "PBEsol": {"O": 0.37, "Y": 0.6, "Zr": 0.03}}, "isotopes": {"⁹¹Zr": {"I": "5/2", "γ/2π_MHz/T": -3.975, "Q_barn": -0.176, "natural_abundance_percent": 11.22, "tests_on_radicals": {"with pure d spin": {"all_electron_a_in_HSE06_MHz": 241, "VASP's_error_percent": {"HSE06": 16, "r²SCAN": 58}}, "with s-like spin": {"all_electron_a_in_HSE06_MHz": -255, "VASP's_error_percent": {"HSE06": -12, "r²SCAN": -9, "PBEsol": -10}}, "VASP's_error_in_b_in_HSE06_percent": 0}}, "⁸⁹Y": {"I": "1/2", "γ/2π_MHz/T": -2.095, "natural_abundance_percent": 100.0, "tests_on_radicals": {"with pure d spin": "none", "with s-like spin": {"all_electron_a_in_HSE06_MHz": -782, "VASP's_error_percent": {"HSE06": 3, "r²SCAN": 4, "PBEsol": 3}}, "VASP's_error_in_b_in_HSE06_percent": 8}}, "¹⁷O": {"I": "5/2", "γ/2π_MHz/T": -5.774, "Q_barn": -0.0256, "natural_abundance_percent": 0.038, "tests_on_radicals": {"with s-like spin": {"all_electron_a_in_HSE06_MHz": -275, "VASP's_error_percent": {"HSE06": 3, "r²SCAN": 15, "PBEsol": 6}}, "with pure p spin": {"all_electron_a_in_HSE06_MHz": -58.8, "VASP's_error_percent": {"HSE06": 5, "r²SCAN": 69, "PBEsol": 19}}, "VASP's_error_in_b_in_HSE06_percent": 2}}}, "about_the_shells": "No symmetry was imposed on the runs. The approximate point group has those of the crystal's operations that keep the nearby atoms within 0.07 Å (0.2 Å in a flexible network, if its bonds match), and the main spins and their couplings within 15%, in HSE06 or on a mesh if one was run. Spins and tensors are averaged over it, since the supercell and its k-point often have less symmetry than the defect. Where they split like nuclei by more than that, the group found is too low. A shell is the nuclei of one element that lie about as far from the defect's middle and whose principal values match within about 5% of the largest, by symmetry or by chance. Its values are their mean, and its place, neighbours and axis are those of one of them. Only the defect's own atoms, those with the most spin and the most strongly coupled are given, and none that lies nearly as close to the defect's image in the next cell. The values are for one frozen structure, whose spin can be gathered on fewer atoms than ESR finds. A real centre that hops or tunnels between like distortions shows their average, and one on another of the host's sites may differ.", "approximate_point_group": "C1", "shells": [{"nucleus": "⁹¹Zr", "count": 1, "role": "the defect's own", "place_Å": "0.50 0.82 0.91", "from_the_nearest_atom_with_the_most_spin_Å": 3.47, "neighbours": "5 O at 2.11 to 2.43 Å", "spin_on_each_atom": {"HSE06": 0.039, "DD-PBE0": 0.037, "r²SCAN": 0.054, "PBEsol": 0.028}, "spin_in_its_sphere_in_HSE06": {"s": -0.002, "p": 0.004, "d": -0.008}, "isotropic_a_MHz": {"HSE06": 8.47, "DD-PBE0": 8.04, "r²SCAN": 12.6, "PBEsol": 5.66}, "axial_b_MHz": {"HSE06": -5.9, "DD-PBE0": -5.91, "r²SCAN": -8.38, "PBEsol": -3.51}, "principal_values_in_HSE06_MHz": [15.8, 12.9, -3.33], "axis_of_b_in_HSE06": "0.16 0.74 0.66", "quadrupole_coupling_eQVzz/h_MHz": {"HSE06": -44.3, "DD-PBE0": -44.3, "r²SCAN": -47.3, "PBEsol": -41.9}, "η_in_HSE06": 0.37}, {"nucleus": "⁸⁹Y", "count": 1, "role": "the one with the most spin in HSE06", "place_Å": "-2.10 3.12 1.01", "neighbours": "6 O at 2.25 to 2.39 Å", "spin_on_each_atom": {"HSE06": 0.15, "DD-PBE0": 0.151, "r²SCAN": 0.147, "PBEsol": 0.136}, "spin_in_its_sphere_in_HSE06": {"s": 0.007, "p": 0.023, "d": 0.07, "f": 0.004}, "isotropic_a_MHz": {"HSE06": -27.8, "DD-PBE0": -28.1, "r²SCAN": -25.4, "PBEsol": -26.8}, "axial_b_MHz": {"HSE06": -3.09, "DD-PBE0": -3.15, "r²SCAN": -3.25, "PBEsol": -2.79}, "principal_values_in_HSE06_MHz": [-34.0, -25.3, -24.2], "axis_of_b_in_HSE06": "0.67 0.52 0.53"}, {"nucleus": "⁸⁹Y", "count": 1, "place_Å": "-4.58 3.49 -1.87", "from_the_nearest_atom_with_the_most_spin_Å": 3.81, "neighbours": "6 O at 2.24 to 2.38 Å", "spin_on_each_atom": {"HSE06": 0.137, "DD-PBE0": 0.137, "r²SCAN": 0.133, "PBEsol": 0.123}, "spin_in_its_sphere_in_HSE06": {"s": 0.006, "p": 0.022, "d": 0.063, "f": 0.004}, "isotropic_a_MHz": {"HSE06": -22.9, "DD-PBE0": -23.2, "r²SCAN": -19.9, "PBEsol": -21.5}, "axial_b_MHz": {"HSE06": -2.95, "DD-PBE0": -3.0, "r²SCAN": -3.09, "PBEsol": -2.69}, "principal_values_in_HSE06_MHz": [-28.8, -20.5, -19.4], "axis_of_b_in_HSE06": "0.53 -0.49 0.69"}, {"nucleus": "⁸⁹Y", "count": 1, "place_Å": "-4.95 0.63 0.64", "from_the_nearest_atom_with_the_most_spin_Å": 3.8, "neighbours": "6 O at 2.23 to 2.37 Å", "spin_on_each_atom": {"HSE06": 0.128, "DD-PBE0": 0.128, "r²SCAN": 0.124, "PBEsol": 0.117}, "spin_in_its_sphere_in_HSE06": {"s": 0.005, "p": 0.019, "d": 0.06, "f": 0.004}, "isotropic_a_MHz": {"HSE06": -19.7, "DD-PBE0": -20.1, "r²SCAN": -16.7, "PBEsol": -19.1}, "axial_b_MHz": {"HSE06": -2.68, "DD-PBE0": -2.73, "r²SCAN": -2.83, "PBEsol": -2.45}, "principal_values_in_HSE06_MHz": [-25.1, -17.6, -16.5], "axis_of_b_in_HSE06": "0.49 0.70 -0.52"}, {"nucleus": "¹⁷O", "count": 1, "place_Å": "-2.98 4.47 -0.56", "from_the_nearest_atom_with_the_most_spin_Å": 2.25, "neighbours": "4 Y at 2.22 to 2.30 Å", "spin_on_each_atom": {"HSE06": 0.067, "DD-PBE0": 0.068, "r²SCAN": 0.066, "PBEsol": 0.059}, "spin_in_its_sphere_in_HSE06": {"s": 0.002, "p": 0.014}, "isotropic_a_MHz": {"HSE06": -16.1, "DD-PBE0": -16.7, "r²SCAN": -18.0, "PBEsol": -12.6}, "core's_part_of_a_in_HSE06_MHz": 2.18, "axial_b_MHz": {"HSE06": -3.57, "DD-PBE0": -3.68, "r²SCAN": -3.88, "PBEsol": -2.91}, "principal_values_in_HSE06_MHz": [-23.3, -12.8, -12.3], "axis_of_b_in_HSE06": "0.21 0.97 -0.10", "quadrupole_coupling_eQVzz/h_MHz": {"HSE06": 0.93, "DD-PBE0": 0.95, "r²SCAN": 1.0, "PBEsol": 0.92}, "η_in_HSE06": 0.78}, {"nucleus": "¹⁷O", "count": 1, "place_Å": "-5.92 1.94 -0.95", "from_the_nearest_atom_with_the_most_spin_Å": 4.45, "neighbours": "4 Y at 2.22 to 2.28 Å", "spin_on_each_atom": {"HSE06": 0.061, "DD-PBE0": 0.062, "r²SCAN": 0.06, "PBEsol": 0.054}, "spin_in_its_sphere_in_HSE06": {"s": 0.002, "p": 0.012}, "isotropic_a_MHz": {"HSE06": -13.8, "DD-PBE0": -14.3, "r²SCAN": -15.6, "PBEsol": -10.8}, "core's_part_of_a_in_HSE06_MHz": 2.0, "axial_b_MHz": {"HSE06": -3.22, "DD-PBE0": -3.32, "r²SCAN": -3.55, "PBEsol": -2.65}, "principal_values_in_HSE06_MHz": [-20.2, -10.8, -10.4], "axis_of_b_in_HSE06": "0.96 0.15 0.25", "quadrupole_coupling_eQVzz/h_MHz": {"HSE06": -0.84, "DD-PBE0": -0.85, "r²SCAN": -0.9, "PBEsol": -0.83}, "η_in_HSE06": 0.82}, {"nucleus": "¹⁷O", "count": 1, "place_Å": "-3.43 1.55 1.99", "from_the_nearest_atom_with_the_most_spin_Å": 2.28, "neighbours": "4 Y at 2.22 to 2.28 Å", "spin_on_each_atom": {"HSE06": 0.059, "DD-PBE0": 0.06, "r²SCAN": 0.058, "PBEsol": 0.053}, "spin_in_its_sphere_in_HSE06": {"s": 0.001, "p": 0.012}, "isotropic_a_MHz": {"HSE06": -12.6, "DD-PBE0": -13.0, "r²SCAN": -14.6, "PBEsol": -10.1}, "core's_part_of_a_in_HSE06_MHz": 1.9, "axial_b_MHz": {"HSE06": -3.12, "DD-PBE0": -3.22, "r²SCAN": -3.45, "PBEsol": -2.61}, "principal_values_in_HSE06_MHz": [-18.9, -9.64, -9.35], "axis_of_b_in_HSE06": "0.14 -0.25 0.96", "quadrupole_coupling_eQVzz/h_MHz": {"HSE06": -0.99, "DD-PBE0": -1.0, "r²SCAN": -1.06, "PBEsol": -0.98}, "η_in_HSE06": 0.65}, {"nucleus": "¹⁷O", "count": 1, "place_Å": "-0.78 1.95 -0.45", "from_the_nearest_atom_with_the_most_spin_Å": 2.28, "neighbours": "1 Zr at 2.19 Å and 3 Y at 2.26 to 2.33 Å", "spin_on_each_atom": {"HSE06": 0.043, "DD-PBE0": 0.044, "r²SCAN": 0.042, "PBEsol": 0.037}, "spin_in_its_sphere_in_HSE06": {"s": 0.001, "p": 0.008}, "isotropic_a_MHz": {"HSE06": -10.4, "DD-PBE0": -10.8, "r²SCAN": -12.1, "PBEsol": -7.79}, "core's_part_of_a_in_HSE06_MHz": 1.33, "axial_b_MHz": {"HSE06": -1.83, "DD-PBE0": -1.89, "r²SCAN": -2.03, "PBEsol": -1.52}, "principal_values_in_HSE06_MHz": [-14.1, -9.01, -8.17], "axis_of_b_in_HSE06": "0.96 -0.27 -0.02", "quadrupole_coupling_eQVzz/h_MHz": {"HSE06": -0.96, "DD-PBE0": -0.98, "r²SCAN": -1.08, "PBEsol": -0.96}, "η_in_HSE06": 0.55}], "agreement_between_methods": {"about": "Each is against HSE06. The overlap is 1 − Σ|s − s′|/Σ(|s| + |s′|) over all atoms, and is 1 where their spins are the same. The counts and the mean are over the shells above that have a principal value of 5 MHz or more in HSE06, and the mean is of the changes' sizes, in the principal value whose axis lies nearest to that of HSE06's largest. DD-PBE0 has nearly HSE06's share of exact exchange in this host, so their agreement is little test.", "DD-PBE0": {"overlap_of_the_atoms'_spins": 0.99, "shells_with_the_same_sign_of_a": "8 of 8", "same_strongest_shell": true, "mean_change_in_the_largest_principal_value_percent": 3}, "r²SCAN": {"overlap_of_the_atoms'_spins": 0.9, "shells_with_the_same_sign_of_a": "8 of 8", "same_strongest_shell": true, "mean_change_in_the_largest_principal_value_percent": 16}, "PBEsol": {"overlap_of_the_atoms'_spins": 0.86, "shells_with_the_same_sign_of_a": "8 of 8", "same_strongest_shell": true, "mean_change_in_the_largest_principal_value_percent": 17}}, "host_crystal": {"space_group": "Ia-3", "primitive_cell_Å": ["5.3045 5.3045 5.3045", "5.3045 -5.3045 -5.3045", "-5.3045 5.3045 -5.3045"], "supercell_matrix": [[-1, 1, 0], [0, -1, 1], [1, 2, 1]], "nearest_image_Å": 15}, "run_times": ["a rough start in PBEsol or PBEsol+U, an HSE06 relaxation, and the couplings in HSE06 and then in the three other methods, in VASP (159 atoms): 10,839 s on 32 vCPUs (Intel Xeon)."]}